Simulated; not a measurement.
{"formula": "Ba3YTi2O9", "space_group": "P-3m1", "property": "electric field gradients and quadrupole couplings", "method": {"name": "r²SCAN", "program": "dft", "known_error": "In our tests on 74 crystals, none a known magnet or with a U, 83 quadrupole couplings lay typically 10% from the measured ones, but small ones can be far off, and in four salts with nearly degenerate d orbitals Fe's Mössbauer splittings were mostly 1.6 to 3 times too large."}, "notes": ["The gradients are for atoms at rest. Vzz is the tensor's principal value of largest size. A coupling is the size of eQVzz/h, for the isotope's tabulated quadrupole moment Q (Stone, IAEA, INDC(NDS)-0833, 2021). A site's number counts its element's sites in the structure's order.", "The gradients are those of the magnetic state, whose order, uneven filling of the orbitals or slight distortion can give a site a gradient or an asymmetry that the structure's symmetry forbids. Where it makes a site's atoms differ, the largest is given. An NQR line leaves out the hyperfine field of that order, which would split it.", "The remaining notes are on the crystal's structure and ground state.", "r²SCAN can give a metal moments that are too large, or that the real one lacks, and can choose the wrong order."], "caution": "Some of these results are doubtful; see the notes after them.", "values": {"sites": {"Ba1": {"Vzz_1e21_V_per_m2": 2.08, "asymmetry": 0.0, "isotope": "137Ba", "quadrupole_coupling_size_MHz": 11.8, "highest_NQR_line_MHz": 5.92}, "Ba2": {"Vzz_1e21_V_per_m2": -0.15, "asymmetry": 0.0, "isotope": "137Ba", "quadrupole_coupling_size_MHz": 0.856, "highest_NQR_line_MHz": 0.428}, "Y": {"Vzz_1e21_V_per_m2": -2.94, "asymmetry": 0.0}, "Ti": {"Vzz_1e21_V_per_m2": 0.66, "asymmetry": 0.0, "Vzz_axis": "along c", "isotope": "49Ti", "quadrupole_coupling_size_MHz": 3.94, "highest_NQR_line_MHz": 0.844}, "O1": {"Vzz_1e21_V_per_m2": -2.22, "asymmetry": 0.06, "isotope": "17O", "quadrupole_coupling_size_MHz": 1.38, "highest_NQR_line_MHz": 0.413}, "O2": {"Vzz_1e21_V_per_m2": -1.05, "asymmetry": 0.02, "isotope": "17O", "quadrupole_coupling_size_MHz": 0.648, "highest_NQR_line_MHz": 0.195}}}, "structure": {"cell": {"a": 5.834, "c": 7.204}, "sites": [["Ba", "1a", 0, 0, 0], ["Ba", "2d", "1/3", "2/3", 0.32], ["Y", "1b", 0, 0, 0.5], ["Ti", "2d", "1/3", "2/3", 0.828], ["O", "3e", 0.5, 0, 0], ["O", "6i", 0.1767, 0.8233, 0.6842]], "relaxed_in": "r²SCAN", "starting_structure": "a calculated one from the Alexandria database"}, "ground_state": {"method": "r²SCAN", "program": "dft", "energy_above_hull_meV_per_atom": 44, "magnetic_order": "ferromagnetic", "kind_of_order_is_decided_in_this_method": false}, "notes_on_the_results": {"notes": ["At Ba1, Ba2, Y, O1 and O2, a coarser mesh of k-points may change the gradient by up to a quarter, or by 0.04 × 10²¹ V/m² where it is small.", "The remaining notes are on the crystal's structure and ground state.", "The magnetic order is undecided, since the lowest states are too close to rank with confidence.", "The ground state's Fermi level lies about 0.2 eV below a gap of about 2.9 eV, with 1 hole between them for every 15 atoms. The crystal's carriers and moments are those of holes in its anions' p bands. A functional without exact exchange spreads such holes too far, and so can a hybrid on the same symmetric structure. A real crystal would probably trap them, on single anions or in bonds between two, and not be a magnetic metal."]}, "run_times": {"this_property": ["r²SCAN single point with electric field gradients, 2 runs (15 atoms, spin-polarised): 25 s (525 k-points) and 47 s (972 k-points) on 16 vCPUs (AMD EPYC)."]}}